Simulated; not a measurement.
{"formula": "SrPbO3", "space_group": "Pnma", "property": "the gap in a hybrid that is tuned to an exact condition in this crystal", "method": {"name": "an optimally tuned hybrid, starting from the crystal as relaxed in r²SCAN", "program": "Our DFT code; Quantum ESPRESSO 7.5 and the patched development version 8.0dev_s227 for the tuning; Wannier90 4.0.3", "run_in": "an optimally tuned hybrid with spin–orbit coupling", "in_general": "It is a PBE-based variant of Wing et al.'s hybrid (arXiv:2012.03278). Exact exchange has a share 1/ε∞ at long range. At short range it is tuned until removing an electron from a valence Wannier function costs its level's depth. Elements beyond Ni bring spin–orbit coupling. On 16 simple solids' measured cells, ours missed measured gaps by 0.13 eV on average, 0.4 at worst, allowing for omitted zero-point motion. Quantum ESPRESSO gives the energies, Wannier90 the function, pydefect the images' term and our DFT code the bands. Our own scripts find the share and the function's level and spread, and take spin–orbit coupling and off-mesh edges from a simpler hybrid.", "caveats": ["With r²SCAN's permittivity in place of a hybrid's, this version's gaps lay 0.1 eV under the published method's on average in 16 solids, and 0.3 eV under at most."]}, "notes": ["The crystal as relaxed in r²SCAN was calculated, with no atom moved, in a hybrid based on PBE whose share of exact exchange changes smoothly with the distance between electrons, from one value to another, and is half-way at 1.3 Å. That distance, set by a range parameter of 0.2 per bohr, is held fixed. Quantum ESPRESSO and Wannier90 tuned the share, and our DFT code gave the bands.", "The share at short range was tuned on a Wannier function of the topmost isolated valence bands (9 per formula unit), the one whose mean level was highest in a first trial. Its centre is at O, and its spread is 1.19 Å².", "None of the solids behind this hybrid's stated error has an element beyond Ba, so its error here may be larger."], "values": {"band_gap_by_the_optimally_tuned_hybrid_in_eV": 1.64, "excess_of_the_least_direct_gap_over_the_band_gap_by_the_optimally_tuned_hybrid_in_eV": 0, "tuned_share_of_exact_exchange_at_short_range_in_%": 18.3, "spread_of_the_Wannier_function_that_it's_tuned_on_in_Å²": 1.19}, "structure": {"cell": {"a": 6.013, "b": 8.355, "c": 5.876}, "sites": [["Sr", "4c", 0.0491, 0.25, 0.4875], ["Pb", "4a", 0, 0, 0], ["O", "4c", 0.4639, 0.25, 0.597], ["O", "8d", 0.2045, 0.5511, 0.7016]], "relaxed_in": "r²SCAN", "starting_structure": "a measured one from the Crystallography Open Database"}, "notes_on_the_results": {"notes": ["At long range the share is 17.5%, the inverse of the electronic permittivity, which by perturbation theory in r²SCAN is 5.72, the mean of the principal values 5.66, 5.71 and 5.81.", "In exact theory, taking an electron out of the highest filled level costs just that level's depth. A solid's bands are too spread out to show whether a hybrid obeys this, so it is asked of the function. In a cell of 40 atoms, with 0.43 eV added for the hole's periodic images, taking the electron out cost 0.10 eV more than the depth at a share of 16%, and 0.39 eV less than the depth at a share of 27%. A straight line through those gives the tuned share, 18.3%. An error of a tenth in the images' term would move that by 1.0 points.", "Band gap in the tuned hybrid, with spin–orbit coupling: 1.64 eV, direct, at Γ. Without the coupling the band gap is 1.66 eV. The change that the coupling makes was found on a coarser k-mesh."]}, "run_times": {"this_calculation": ["Our DFT code, r²SCAN DFPT permittivity and Born charges with their ground state (20 atoms, 90 k-points, further k-points of its own for the field's response): 39 s on 16 vCPUs (AMD EPYC).", "pydefect, image-charge correction: 2 s on 4 vCPUs (AMD EPYC).", "Our DFT code, PBE-based global hybrid single point with band energies, 2 runs (20 atoms): 2.0 min (3×3×3 k-mesh, bands at 9 k-points) and 2.5 min (64 k-points, bands at 2 k-points) on 16 vCPUs (Intel Xeon).", "Our DFT code, range-separated hybrid single point, 2 runs (20 atoms): 40 s (3×3×3 k-mesh) and 93 s (64 k-points) on 16 vCPUs (Intel Xeon).", "Our DFT code, r²SCAN+SOC single point with band energies (20 atoms, 24 k-points, with a search for the band edges over many further k-points): 17 s on 16 vCPUs (AMD EPYC).", "Our DFT code, PBE-based global hybrid+SOC single point (20 atoms, 3×3×3 k-mesh): 8.6 min on 16 vCPUs (Intel Xeon)."]}}